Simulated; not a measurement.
{"property": "XPS core-level shifts at a defect", "host": "4H-SiC", "formula": "SiC", "space_group": "P6_3mc", "defect": "S on a site of C next to Ti on a site of Si", "symbol": "S_C–Ti_Si(+2)", "charge": 2, "series": ["Core-level shifts of S in 4H-SiC", "Core-level shifts of Ti in 4H-SiC", "Core-level shifts of the host's atoms around a guest on a site of C next to Ti on a site of Si in 4H-SiC"], "method": "Every value is calculated by DFT, and not measured, in the plane-wave PAW program VASP 6.6.1. The cell has 160 sites, on a lattice from r²SCAN in our DFT code, with one mean-value k-point, a cutoff of 410 eV and the PAW files C, S_GW, Si_GW and Ti_sv. The start is the lowest state of this charge in an earlier search of many sites, shapes and spins, in r²SCAN and HSE06. Its relaxation is in the meta-GGA r²SCAN, as a closed shell. That state's bonds, charges and core levels are used to choose at most three atoms, within 5.5 Å of the defect. On that structure, r²SCAN, the screened hybrid HSE06 and the GGA PBEsol give each one's binding energy as the difference of two total energies (ΔSCF), without and with a whole core hole. Its electron leaves the cell, the valence electrons relax, and the atoms and the other core electrons are held. The hole has no spin, and there is no spin–orbit coupling. Such an energy holds a constant of the PAW file, so only its shift is given, from a reference in the same supercell. Our own code aligns each cell with the perfect one by its far atoms' core levels, and takes out the potential of a charged defect's images, as Kumagai and Oba's point charges (Phys. Rev. B 89, 195205) in the crystal's calculated static permittivity. Bader charges are from critic2, with the smooth valence density summed in the whole density's basins, so they can differ from all-electron ones. The warm-ups start from neutral atoms' density, which in a charged cell draws a harmless warning from VASP's mixer (BRMIX).", "definitions": "A positive shift is to a higher binding energy. It's that between two peaks of one sample, with one Fermi level, in the limit of few defects. A defect that moves the Fermi level also moves all the peaks together, which isn't counted. A charged defect's own potential is counted, with no screening by free carriers or by a nearby defect of the other sign. The initial-state part is from the Kohn–Sham core level in the ground state, and the screening part is the rest, which is negative where the electrons screen the hole better than at the reference. The final state is the one that an SCF with a closed shell reached, and there are no satellites, widths or intensities. Few atoms lie beside a dilute defect, so a shift doesn't show that its peak could be seen. A small v is a vacancy.", "lab_check": "This method missed its lab check, whose mark was a mean miss of 25%. On 36 shifts of a host's atom with one or two known bonds changed, r²SCAN's mean miss was 0.63 eV, or 56% of the measured shifts' mean size (59% in HSE06 and 52% in PBEsol). Of the 34 that were measured at 0.3 eV or more, it gave 33 the right sign and 1 almost no shift, but it gave the smaller shift of Si–H in silicon the wrong sign. All are lines of O, C, Si, Ge or As, so no metal's line was checked, and none was measured at a lone defect in a bulk crystal. They are of the same bond at a surface, at an interface or in a film, where its strain, screening and charge differ. Our shift was too large in 13 of the 14 where our defect was charged (mostly O–H), and too small in 15 of the 22 where it was neutral. On 6 shifts between two forms of a guest, mostly in heavily doped or implanted samples, r²SCAN's mean miss was 2.55 eV (89%), with every sign right. Most of that miss is from two shifts in SiO₂ between forms of opposite charge, which it made about 2.5 times too large.", "known_error": "In our tests in r²SCAN, a cell about twice as large moved 35 shifts at 16 charged defects by a mean 0.02 eV (1.5% of their mean size) and at most 0.08, and 12 shifts at 6 neutral ones by a mean 0.04 eV (6%) and at most 0.15, at a deep defect in silicon. A cutoff of 600 eV with harder PAW files for the light elements moved 20 shifts by a mean 0.01 eV (0.7%). Like atoms' core levels in the perfect cells differ by up to 0.04 eV, and mostly by under 0.01, so a shift of under 0.1 eV means little. Searching 61 defects again, with three times the random moves, found a lower state at 7 of their 183 stable charges (4%).", "notes": ["In our tests on a few gas molecules, the frozen core of this PAW file for S made S 2p shifts about 6% larger than all-electron ΔSCF's in PySCF."], "lines": [{"line": "S 2p", "atom": "S1", "which": "the defect's own S", "neighbours_in_r²SCAN": "3 Si at 2.19 Å and 1 Ti at 2.46 Å", "Bader_charge_in_r²SCAN_e": -1.48, "against": "the line of S_C(+2) in the same crystal", "shift_eV": {"r²SCAN": -0.47, "HSE06": -0.44, "PBEsol": -0.42}, "agreement_between_methods": "The three methods agree on the sign. They span 0.05 eV, or 11% of their mean size.", "parts_in_r²SCAN_eV": {"initial_state": -0.44, "screening": -0.03}, "alignment_and_images_included_in_r²SCAN_eV": -0.01, "reference_sites_in_r²SCAN": [{"neighbours": "4 Si at 2.18 to 2.19 Å", "Bader_charge_e": -1.59}]}, {"line": "Ti 2p", "atom": "Ti2", "which": "the defect's own Ti", "neighbours_in_r²SCAN": "4 C at 1.97 to 2.25 Å, 1 S at 2.46 Å and 3 Si at 2.62 Å", "Bader_charge_in_r²SCAN_e": 1.72, "against": "the line of Ti_Si(0) in the same crystal", "shift_eV": {"r²SCAN": 0.64, "HSE06": 0.68, "PBEsol": 0.62}, "agreement_between_methods": "The three methods agree on the sign. They span 0.06 eV, or 9% of their mean size.", "parts_in_r²SCAN_eV": {"initial_state": 0.71, "screening": -0.07}, "alignment_and_images_included_in_r²SCAN_eV": 0.72, "reference_sites_in_r²SCAN": [{"neighbours": "4 C at 2.00 to 2.02 Å", "Bader_charge_e": 1.77}]}, {"line": "C 1s", "atom": "C4", "which": "the C whose bonds the defect changes most, or one of several such, which is on or near a site of its own, 2.0 Å from the nearest part of the defect", "neighbours_in_r²SCAN": "3 Si at 1.85 to 1.89 Å and 1 Ti at 1.97 Å", "Bader_charge_in_r²SCAN_e": -2.46, "against": "the line of C on the same kind of site in the perfect crystal", "shift_eV": {"r²SCAN": 0.25, "HSE06": 0.26, "PBEsol": 0.27}, "shift_from_the_mean_line_of_all_its_sites_eV": {"r²SCAN": 0.22, "HSE06": 0.24, "PBEsol": 0.24}, "agreement_between_methods": "The three methods agree on the sign. They span 0.02 eV, or 8% of their mean size.", "parts_in_r²SCAN_eV": {"initial_state": 0.47, "screening": -0.22}, "alignment_and_images_included_in_r²SCAN_eV": 0.72, "reference_sites_in_r²SCAN": [{"is_this_atom's": true, "share": 0.5, "neighbours": "4 Si at 1.88 to 1.90 Å", "Bader_charge_e": -2.73, "shift_from_the_mean_eV": -0.03}, {"share": 0.5, "neighbours": "4 Si at 1.89 Å", "Bader_charge_e": -2.73, "shift_from_the_mean_eV": 0.03}]}], "structure_in_r²SCAN": {"shape": "One S lies on a 4-fold site of C, with 3 Si at 2.19 Å and 1 Ti at 2.46 Å. One Ti lies 0.76 Å from a 4-fold site of Si, with 4 C at 1.97 to 2.25 Å, 1 S at 2.46 Å and 3 Si at 2.62 Å. Those two atoms are 2.46 Å apart. The site of C that holds S is of kind 2 of 2, which has 4 Si at 1.89 Å in the perfect crystal. The site of Si that holds Ti is of kind 1 of 2, which has 4 C at 1.88 to 1.89 Å in the perfect crystal.", "largest_force_eV_per_Å": 0.03, "triplet_above_the_closed_shell_at_this_structure_and_k_point_eV": 2.47, "nearest_and_most_shifted_atoms": {"columns": "atom, x, y and z (Å from the defect's middle), Bader charge (e), and initial-state shift (eV; C 1s, S 2p, Si 2p and Ti 2p) from its own site in the perfect crystal, or for one of the defect's own atoms from its reference", "rows": ["S1 0.000 0.001 1.232 -1.48 -0.44", "Ti2 0.001 -0.001 -1.232 +1.72 +0.71", "C3 -0.002 -1.967 -1.144 -2.46 +0.46", "C4 -1.703 0.981 -1.145 -2.46 +0.47", "C5 1.708 0.986 -1.143 -2.46 +0.45", "Si6 0.002 2.007 2.103 +2.71 +1.25", "Si7 1.739 -0.998 2.104 +2.71 +1.26", "Si8 -1.741 -1.004 2.101 +2.71 +1.26", "C9 0.000 0.001 -3.482 -2.62 +1.78", "Si10 -0.001 -1.904 -3.030 +2.70 +0.83", "Si11 -1.651 0.950 -3.030 +2.70 +0.83", "Si12 1.652 0.954 -3.027 +2.70 +0.83", "C13 1.553 -2.693 1.410 -2.73 +0.83", "C14 -1.559 2.694 1.409 -2.73 +0.83", "C15 -1.556 -2.699 1.407 -2.73 +0.84", "C16 -3.117 0.003 1.407 -2.73 +0.84", "C17 0.000 1.792 3.942 -2.72 +0.86", "C18 -1.552 -0.895 3.941 -2.72 +0.87", "C19 1.552 -0.892 3.944 -2.72 +0.87", "Si20 -0.001 0.003 -5.480 +2.70 +0.99"]}, "references": {"S_C(+2)": "One S lies on a 4-fold site of C, with 4 Si at 2.18 to 2.19 Å. The site of C that holds S is of kind 1 of 2, which has 4 Si at 1.88 to 1.90 Å in the perfect crystal.", "Ti_Si(0)": "One Ti lies on a 4-fold site of Si, with 4 C at 2.00 to 2.02 Å. The site of Si that holds Ti is of kind 1 of 2, which has 4 C at 1.88 to 1.89 Å in the perfect crystal."}, "primitive_cell_Å": ["3.0779 0.0000 0.0000", "-1.5390 2.6655 0.0000", "0.0000 0.0000 10.0772"], "supercell_matrix": [[0, 4, 0], [2, -1, -1], [-5, -2, 0]], "nearest_image_Å": 12.3}, "run_times": ["r²SCAN relaxation in VASP, with core levels and a triplet's single point, 3 runs (160 atoms): 292 to 452 s each on 16 vCPUs (AMD EPYC, Intel Xeon).", "r²SCAN relaxation of the perfect cell in VASP, with core levels and Bader charges (160 atoms): 369 s on 16 vCPUs (AMD EPYC).", "r²SCAN single point in VASP, and its Bader charges in critic2, 4 runs (160 atoms): 222 to 319 s each on 16 vCPUs (AMD EPYC).", "r²SCAN single points without a core hole and with each, in VASP, from a semilocal warm-up, 4 runs (160 atoms): 341 to 1,304 s each on 16 vCPUs (AMD EPYC, Intel Xeon).", "HSE06 single point without a core hole, in VASP, from a semilocal warm-up, 4 runs (160 atoms): 464 to 710 s each on 16 vCPUs (AMD EPYC, Intel Xeon).", "HSE06 single point with a core hole, in VASP, from a semilocal warm-up, 7 runs (160 atoms): 408 to 2,228 s each on 16 vCPUs (AMD EPYC, Intel Xeon).", "PBEsol single points without a core hole and with each, in VASP, from a semilocal warm-up, 4 runs (160 atoms): 249 to 580 s each on 16 vCPUs (AMD EPYC, Intel Xeon).", "PBEsol single point without a core hole, in VASP, from a semilocal warm-up (160 atoms): 72 s on 16 vCPUs (AMD EPYC)."]}